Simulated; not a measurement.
{"formula": "Ga3Bi", "space_group": "P6_3/mmc", "property": "plasma frequency and Fermi velocity", "method": {"name": "r²SCAN", "program": "The DFT code and BoltzTraP2 26.3.1", "known_error": "In our tests on 28 metals, its plasma frequencies missed the measured ones by 13% in the median and were mostly too high, most of all in the magnets Fe and FeSn, at 1.7 and 2.6 times the measured."}, "notes": ["BoltzTraP2 interpolated the bands from 1495 irreducible k-points. The sums over the Fermi surface are at 300 K, without spin–orbit coupling. The plasma frequency is Drude's, unscreened. All electrons are taken to have one mean free path λ, which isn't calculated. Correlations that make electrons heavier are left out."], "caution": "The crystal's structure or ground state is in some doubt; see the notes after the results.", "values": {"plasma_frequency_eV": 7.23, "rms_fermi_velocity_1e5_m_per_s": 10.8, "resistivity_times_mean_free_path_1e-16_ohm_m2": 10.7, "lowest_plasma_frequency_eV": 6.58, "highest_plasma_frequency_eV": 8.37, "resistivity_times_mean_free_path_along_best_axis_1e-16_ohm_m2": 8.54, "resistivity_times_mean_free_path_along_worst_axis_1e-16_ohm_m2": 12.3}, "structure": {"cell": {"a": 7.252, "c": 4.007}, "sites": [["Ga", "6h", 0.85, 0.7, 0.25], ["Bi", "2c", "1/3", "2/3", 0.25]], "relaxed_in": "r²SCAN", "starting_structure": "a calculated one from the Alexandria database"}, "ground_state": {"method": "r²SCAN", "program": "dft", "energy_above_hull_meV_per_atom": 207, "magnetic_order": "none"}, "notes_on_the_results": {"notes": ["The plasma frequency is 6.58 eV in the ab plane and 8.37 along c, with a root mean square of 7.23. On their own k-mesh, these sums have 0.39 states per eV and atom at the Fermi level.", "The resistivity times λ is 12.3 × 10⁻¹⁶ Ω m² in the ab plane and 8.54 along c, with a harmonic mean of 10.7.", "The remaining notes are on the crystal's structure and ground state.", "The crystal's relaxation moved far from the starting structure."]}, "run_times": {"this_property": ["r²SCAN single point with band energies, 2 runs (8 atoms, 360 k-points): 21 s (bands at 108 k-points) and 22 s (bands at 56 k-points) on 4 vCPUs (Intel Xeon).", "r²SCAN single point with band energies, 7 runs (8 atoms, 360 k-points): from 5 s (bands at 320 k-points) to 34 s (bands at 1,495 k-points) on 16 vCPUs, summing to 2.1 min.", "BoltzTraP2, band interpolation and Boltzmann transport, 5 runs (8 atoms): from 12 s (9 bands, 56 irreducible k-points) to 38 s (9 bands, 1,495 irreducible k-points) on 4 vCPUs (AMD EPYC), summing to 1.7 min.", "Together these used 44 vCPU-minutes."]}}